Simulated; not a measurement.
{"formula": "CaCu4Al8", "space_group": "I4/mmm", "property": "phonon spectrum", "method": {"name": "harmonic phonons by finite displacements in r²SCAN", "program": "The DFT code for the forces and phonopy 4.13 for the interpolation, with our own scripts for the force constants and sums", "known_error": "In our tests on crystals that r²SCAN makes metals without moments, the entropy at 298 K was typically 2% from the measured one and at worst 13% too low (13 crystals), the highest optical frequency at Γ, without any longitudinal shift, typically 4% and at worst 14% (14), and the zone's boundary wasn't tested."}, "notes": ["The force constants are from frozen waves at 8 distinct wavevectors, on a superlattice that is at least 17 Å across.", "The electrons are smeared by 0.15 eV, which weakens any anomaly that comes from the Fermi surface.", "The sums over the modes are given whether or not the crystal survives to each temperature, and leave out anharmonicity, thermal expansion and the electrons' part.", "The k-points can move a metal's low modes far: in our tests a denser mesh raised one by half in one metal, and made a large imaginary one real in another.", "An instability that the Fermi surface causes between the calculated wavevectors could be missed, as could a weak one to a uniform strain.", "The Debye temperature is that of a Debye spectrum with the same mean frequency, and can lie far from the usual one, which rests on the sound waves.", "The dispersion's lines are in the reciprocal axes of the conventional cell, and run from Γ up to the wave that doubles the primitive cell. A point with * is interpolated, which is least sure for the lowest branches, and can make a real mode imaginary.", "Wavevectors q are in the reciprocal axes of the conventional cell. After ≡ comes the shortest equivalent one."], "values": {"has_imaginary_modes": false, "highest_frequency_cm-1": 381, "optical_frequencies_at_gamma_cm-1": [87, 124, 135, 139, 142, 142, 153, 161, 161, 166, 166, 175, 179, 187, 199, 205, 205, 217, 217, 227, 247, 265, 265, 289, 290, 296, 296, 314, 314, 317, 318, 340, 348, 348, 354, 381], "frequencies_at_zone_boundary_cm-1": {"q = (1/2, 1/2, 0)": [84, 86, 97, 103, 123, 124, 129, 133, 140, 141, 156, 164, 173, 175, 181, 183, 198, 204, 213, 215, 219, 224, 226, 239, 241, 256, 260, 286, 290, 304, 306, 314, 320, 322, 338, 343, 351, 359, 368], "q = (0, 0, 1) ≡ (1, 0, 0)": [93, 93, 102, 117, 132, 132, 133, 133, 142, 149, 149, 152, 154, 162, 185, 185, 196, 196, 206, 207, 211, 228, 237, 251, 262, 262, 267, 287, 287, 300, 312, 313, 313, 330, 330, 336, 341, 342, 374], "q = (1/2, 0, 1/2)": [104, 110, 111, 121, 121, 131, 132, 132, 155, 163, 163, 164, 174, 174, 181, 187, 190, 196, 212, 219, 219, 222, 237, 244, 249, 249, 264, 274, 284, 284, 296, 302, 304, 323, 337, 347, 354, 361, 374]}, "dispersion_cm-1": {"(ζ, 0, 0)": {"ζ = 0": [0, 0, 0, 87, 124, 135, 139, 142, 142, 153, 161, 161, 166, 166, 175, 179, 187, 199, 205, 205, 217, 217, 227, 247, 265, 265, 289, 290, 296, 296, 314, 314, 317, 318, 340, 348, 348, 354, 381], "ζ = 1/2*": [70, 72, 92, 114, 123, 123, 135, 137, 140, 144, 159, 160, 162, 170, 177, 186, 189, 200, 204, 214, 216, 234, 240, 242, 246, 252, 263, 293, 296, 305, 308, 312, 314, 328, 333, 345, 347, 355, 373], "ζ = 1": [93, 93, 102, 117, 132, 132, 133, 133, 142, 149, 149, 152, 154, 162, 185, 185, 196, 196, 206, 207, 211, 228, 237, 251, 262, 262, 267, 287, 287, 300, 312, 313, 313, 330, 330, 336, 341, 342, 374]}, "(ζ, ζ, 0)": {"ζ = 0": [0, 0, 0, 87, 124, 135, 139, 142, 142, 153, 161, 161, 166, 166, 175, 179, 187, 199, 205, 205, 217, 217, 227, 247, 265, 265, 289, 290, 296, 296, 314, 314, 317, 318, 340, 348, 348, 354, 381], "ζ = 1/4*": [51, 56, 86, 91, 123, 131, 135, 140, 140, 142, 163, 163, 171, 172, 174, 174, 186, 201, 209, 215, 218, 221, 236, 246, 252, 254, 269, 288, 295, 308, 310, 310, 320, 321, 341, 345, 348, 357, 375], "ζ = 1/2": [84, 86, 97, 103, 123, 124, 129, 133, 140, 141, 156, 164, 173, 175, 181, 183, 198, 204, 213, 215, 219, 224, 226, 239, 241, 256, 260, 286, 290, 304, 306, 314, 320, 322, 338, 343, 351, 359, 368]}, "(0, 0, ζ)": {"ζ = 0": [0, 0, 0, 87, 124, 135, 139, 142, 142, 153, 161, 161, 166, 166, 175, 179, 187, 199, 205, 205, 217, 217, 227, 247, 265, 265, 289, 290, 296, 296, 314, 314, 317, 318, 340, 348, 348, 354, 381], "ζ = 1/2*": [98, 98, 110, 126, 127, 132, 132, 135, 162, 163, 163, 167, 167, 175, 175, 180, 180, 191, 213, 219, 219, 232, 239, 241, 241, 254, 267, 273, 299, 299, 302, 304, 304, 308, 342, 342, 346, 355, 377], "ζ = 1": [93, 93, 102, 117, 132, 132, 133, 133, 142, 149, 149, 152, 154, 162, 185, 185, 196, 196, 206, 207, 211, 228, 237, 251, 262, 262, 267, 287, 287, 300, 312, 313, 313, 330, 330, 336, 341, 342, 374]}}, "density_of_states": {"bin_width_cm-1": 20, "percent_of_modes": [0, 0, 0, 1, 3, 6, 11, 6, 8, 10, 8, 6, 7, 3, 8, 8, 3, 8, 3, 0]}, "mean_frequency_cm-1": 221, "mean_frequency_by_element_cm-1": {"Ca": 205, "Cu": 150, "Al": 258}, "debye_temperature_of_the_mean_frequency_K": 424, "widest_gap_cm-1": 0, "zero_point_energy_meV_per_atom": 41.1, "vibrational_free_energy_meV_per_atom": {"50 K": 41, "100 K": 39, "200 K": 26, "298 K": 3, "600 K": -108, "1000 K": -315}, "vibrational_entropy_J_per_K_mol_atoms": {"50 K": 1.3, "100 K": 6.6, "200 K": 18.0, "298 K": 26.5, "600 K": 43.0, "1000 K": 55.6}, "isochoric_heat_capacity_J_per_K_mol_atoms": {"50 K": 3.8, "100 K": 12.1, "200 K": 20.0, "298 K": 22.5, "600 K": 24.3, "1000 K": 24.7}, "isochoric_specific_heat_at_298_K_J_per_g_K": 0.573, "mean_on_site_force_constant_N_per_m": {"Ca": 105, "Cu": 95, "Al": 114}, "rms_displacement_along_one_axis_at_298_K_Å": {"Ca": 0.076, "Cu": 0.084, "Al": 0.081}, "rms_displacement_along_one_axis_at_0_K_Å": {"Ca": 0.047, "Cu": 0.044, "Al": 0.052}, "rms_displacement_by_axis_at_298_K_Å": {"Ca": {"c": 0.078, "perpendicular to c": 0.075}, "Cu": {"c": 0.077, "perpendicular to c": 0.088}, "Al": {"c": 0.086, "perpendicular to c": 0.078}}}, "structure": {"cell": {"a": 8.775, "c": 5.097}, "sites": [["Ca", "2a", 0, 0, 0], ["Cu", "8f", 0.25, 0.25, 0.25], ["Al", "8i", 0.3482, 0, 0], ["Al", "8j", 0.2794, 0.5, 0]], "relaxed_in": "r²SCAN", "starting_structure": "a calculated one from the Materials Project"}, "ground_state": {"method": "r²SCAN", "program": "dft", "energy_above_hull_meV_per_atom": 0, "magnetic_order": "none"}, "notes_on_the_results": {"notes": ["The zone's boundary is listed only where a wave doubles the cell. The softest mode there has 81% of its kinetic energy on Cu and 19% on Al, and moves the atoms mostly along c. Cu moves furthest.", "The spectrum has no gap wider than 6 cm⁻¹."]}, "run_times": {"this_property": ["r²SCAN single point (13 atoms, 648 k-points): 22 s on 4 vCPUs (AMD EPYC).", "r²SCAN single point, 62 runs: from 27 s (13 atoms, 648 k-points) to 9.4 min (78 atoms, 108 k-points) on 16 vCPUs (AMD EPYC), summing to 2.8 h.", "phonopy, phonon spectrum and thermal properties from given force constants (13 atoms): 2 s on 4 vCPUs (AMD EPYC).", "phonopy, phonon density of states from given force constants (13 atoms): 3 s on 4 vCPUs (AMD EPYC).", "phonopy, phonon dispersion from given force constants (13 atoms): 2 s on 4 vCPUs (AMD EPYC).", "Together these used 44 vCPU-hours."]}}